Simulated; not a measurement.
{"formula": "PdHg", "space_group": "P4/mmm", "property": "Raman spectrum", "method": {"name": "harmonic modes at Γ, from force constants by perturbation theory in r²SCAN", "program": "The DFT code, with our own scripts for the modes and their symmetries", "known_error": "In our tests on 8 metals, half of 23 measured Raman lines were met within 2.1%, but three were 13 to 15% off."}, "notes": ["The k-points can move a metal's low modes far: in our tests a denser mesh raised one by half in one metal, and made a large imaginary one real in another.", "The values leave out spin–orbit coupling."], "values": {"lines_allowed_by_symmetry": 0, "strongest_line_cm-1": null, "strongest_line_percent_of_area": null, "strongest_line_efficiency_1e-9_per_cm_per_sr": 0, "total_efficiency_1e-9_per_cm_per_sr": 0, "lines": [], "optical_modes_by_where_symmetry_allows_them": {"infrared": "A2u + Eu"}}, "structure": {"cell": {"a": 3.049, "c": 3.763}, "sites": [["Pd", "1a", 0, 0, 0], ["Hg", "1d", 0.5, 0.5, 0.5]], "relaxed_in": "r²SCAN", "starting_structure": "a measured one from the Crystallography Open Database"}, "ground_state": {"method": "r²SCAN", "program": "dft", "energy_above_hull_meV_per_atom": 0, "magnetic_order": "none"}, "notes_on_the_results": {"notes": ["There is no first-order Raman line. Weaker scattering by pairs of phonons isn't calculated.", "A separate calculation of its harmonic spectrum, by frozen waves, found no imaginary mode at its own wavevectors."]}, "run_times": {"this_property": ["r²SCAN DFPT Γ-point phonons with their ground state (2 atoms, 5,400 k-points): 46 s on 16 vCPUs (AMD EPYC)."]}}